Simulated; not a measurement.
{"material": "P6/mmm TaB₂(10-12) on Pm-3n V₃Ge(100)", "family": "joints between two conductors", "design": {"substrate": "V3Ge", "film": "TaB2", "fit": 1}, "method": "One abrupt interface between two stoichiometric slabs in vacuum, at 0 K, with the film strained to the substrate. Indices are on the axes of each space group's standard setting. Each crystal was relaxed beforehand in r²SCAN+rVV10 in VASP. The learned potential PET-MAD ranked its faces and endings, and with D3 chose the arrangement, and but for magnetic metals and some other magnets set the film's thinning and inner displacements and each slab's far face, which DFT holds as they are. r²SCAN+rVV10 in our DFT code (PAW, 480 eV, dipole correction) relaxed up to 6 Å on each side of the interface, and the same atoms of each slab alone, for up to three pairs of endings. The values are those of the pair with the highest work of separation less the cost of its two cuts, which is the potential's less what the bare slabs gain in DFT.", "check_against_measurements": {"summary": "The works were compared with published values for 30 pairs. The 6 pairs of solid elements, whose values rest on estimated surface energies, were 0.27 J/m² off (root mean square), but the 24 of a metal on a carbide, nitride or boride, mostly measured as liquid drops and then raised by 28% (the median by which the solid metals' calculated surface energies exceed their liquids' measured surface tensions), were 1.3 J/m² too high on average, and their differences hardly beat predicting none (1.15 against 1.26 J/m²). The work functions of 41 faces, nearly all of elements, were 0.31 eV off, and 0.11 eV too low on average. Works between other compounds, and the distance, are unchecked. About a fifth of the library was added after this comparison: most of its magnets, ordered alloys and semimetals, every crystal of over 24 atoms, and those with Pr, Nd or a noble gas.", "properties": {"work of separation": {"bar": "missed, with an error in a change of 1.18 J/m², against a bar of 0.45 and 1.44 for predicting no change", "least_change_taken_as_resolved": "1.45 J/m²"}, "contact potential": {"bar": "missed, with an error in a change of 0.41 eV, against a bar of 0.30 and 0.82 for predicting no change", "least_change_taken_as_resolved": "0.45 eV"}}}, "warnings": ["V₃Ge is taken to have no magnetic order, and so has no spin here, whether or not r²SCAN would give it a moment.", "Nothing tests how far the two crystals would react in time, or whether this interface could be grown. Other faces, endings or oxygen contents can give very different values."], "caution": "Some of these results are doubtful; see the notes after them.", "substrate": {"formula": "V3Ge", "space_group": "Pm-3n", "lattice_lengths_A": [4.73, 4.73, 4.73], "face": "(100)", "cells_in_the_ending": 1, "outer_planes_before_relaxing": "V, V₂Ge at 1.2 Å, V at 2.4 Å", "on_the_relaxed_bare_face": "each element's outermost atom lies at a depth of 0.0 Å for V and 1.0 Å for Ge", "bare_work_function_eV": 3.68}, "film": {"formula": "TaB2", "space_group": "P6/mmm", "lattice_lengths_A": [3.082, 3.082, 3.31], "face": "(10-12)", "cells_in_the_ending": 1, "outer_planes_before_relaxing": "Ta, B at 0.5 Å, B at 0.9 Å, Ta at 1.4 Å", "on_the_relaxed_bare_face": "each element's outermost atom lies at a depth of 0.0 Å for B and 0.0 Å for Ta", "note": "The lattice lengths are the unstrained crystal's, and the bare levels the strained film's.", "bare_work_function_eV": 4.22}, "fit": "5 cells of TaB₂(10-12) on 4 of V₃Ge(100), with [4-2-2-3] along [011], in 89.5 Å² and 200 atoms; the film is strained by −2.9% and −4.8% in the plane and +1.9% along its normal", "values": {"work_of_separation_J_per_m2": 4.41, "shortest_distance_across_A": 2.12, "contact_potential_eV": 0.54}, "standard_errors": {"work_of_separation_J_per_m2": 0.01, "contact_potential_eV": 0.43, "shortest_distance_across_A": 0.06}, "definitions": {"work_of_separation_J_per_m2": "The energy to part the interface into two relaxed slabs, with the film still strained.", "shortest_distance_across_A": "The shortest distance between an atom of the substrate and one of the film.", "contact_potential_eV": "The film's work function less the substrate's, on the bare faces that join.", "standard_errors": "Rough allowances for tied endings, a field in a slab, charge in r²SCAN's bands or a semimetal's gap on the k-mesh. They aren't statistical, and leave out the method's own error."}, "search": ["the learned potential PET-MAD, with D3's dispersion, relaxed 64 placings of 4 pairs of endings, and has a work of separation of 4.93 J/m² for this one", "V₃Ge ends, before relaxing and in one cell of its face, in V, V₂Ge at 1.2 Å, V at 2.4 Å", "TaB₂ ends, before relaxing and in one cell of its face, in Ta, B at 0.5 Å, B at 0.9 Å, Ta at 1.4 Å"], "other_endings": ["in the same DFT with TaB₂ ending in B, B at 0.5 Å, Ta at 0.9 Å, B at 1.4 Å, which ranks 0.04 J/m² behind: contact potential +1.39 eV and work of separation 4.39 J/m², with a bare work function of 5.07 eV for TaB₂ and B–V nearest across (its joined cell's furthest atom, of V, moved 1.85 Å; less sure, for a rearranged joined cell)", "in the same DFT with V₃Ge ending in V₂Ge, V at 1.2 Å, V₂Ge at 2.4 Å, which ranks 0.71 J/m² behind: contact potential −0.05 eV and work of separation 3.68 J/m², with a bare work function of 4.26 eV for V₃Ge and B–V nearest across (its joined cell's furthest atom, of V, moved 0.52 Å)", "another pair of endings ties with the first, in this ranking or in the potential's alone, so its values could have come first"], "bonding": "shortest distance across 2.12 Å (B–V, the film's atom first); contacts within 1.17 times their covalent radii and 0.7 Å of both atoms' shortest: B–V 20.1 per nm² at 2.12–2.58 Å, Ta–V 19.0 per nm² at 2.55–3.17 Å, Ta–Ge 4.5 per nm² at 2.64–2.87 Å", "structure": {"cell_A": [[4.73, 4.73, 0.0], [-9.46, 9.46, 0.0], [0.0, 0.0, 35.84]], "symbols": "V V Ge V V V Ge V V V Ge V V V Ge V V V Ge V V V Ge V V V Ge V V V Ge V V V Ge V V V Ge V V V Ge V V V Ge V V V Ge V V V Ge V V V Ge V V V Ge V V V Ge V V V Ge V V V Ge V V V Ge V B B Ta B B Ta B B Ta B B Ta B B Ta B B Ta B B Ta B B Ta B B Ta B B Ta B B Ta B B Ta B B Ta B B Ta B B Ta B B Ta B B Ta B B Ta B B Ta B B Ta B B Ta B B Ta B B Ta B B Ta B B Ta B B Ta B B Ta B B Ta B B Ta B B Ta B B Ta B B Ta B B Ta B B Ta B B Ta B B Ta B B Ta B B Ta B B Ta B B Ta", "substrate_atoms": 80, "positions_from_the_learned_potential_A": [[-3.7, 4.73, 6.77], [-1.04, 4.73, 6.76], [-2.37, 7.1, 6.7], [-4.73, 7.1, 7.73], [-2.37, 5.91, 9.03], [-2.37, 8.28, 9.03], [-0.0, 9.46, 9.1], [-4.73, 7.09, 10.18], [-3.55, 4.73, 11.38], [-1.18, 4.73, 11.38], [-2.36, 7.09, 11.38], [-4.73, 7.13, 12.59], [-2.36, 6.02, 13.93], [-2.34, 8.41, 13.41], [-4.73, 4.82, 13.72], [-4.72, 7.18, 15.16], [-3.66, 4.32, 15.94], [-1.6, 4.17, 17.19], [-2.4, 8.05, 15.69], [-3.26, 6.48, 17.15], [-3.7, 9.46, 6.77], [-1.04, 9.46, 6.76], [-2.37, 11.83, 6.7], [-4.73, 11.83, 7.73], [-2.37, 10.64, 9.03], [-7.1, 8.28, 9.03], [-4.73, 9.46, 9.1], [-4.73, 11.82, 10.18], [-3.55, 9.46, 11.38], [-1.18, 9.46, 11.38], [-2.36, 11.82, 11.38], [-4.73, 11.85, 12.56], [-2.37, 10.69, 13.83], [-7.09, 8.26, 13.71], [-4.74, 9.47, 13.69], [-4.74, 11.81, 14.91], [-3.69, 9.7, 17.14], [-1.04, 9.89, 16.36], [-7.15, 7.23, 16.09], [-4.76, 12.18, 17.22], [-8.43, 9.46, 6.77], [-5.77, 9.46, 6.76], [2.36, 2.37, 6.7], [-0.0, 2.37, 7.73], [-7.1, 10.64, 9.03], [2.36, 3.55, 9.03], [4.73, 4.73, 9.1], [0.0, 2.37, 10.18], [-8.28, 9.46, 11.38], [-5.91, 9.46, 11.38], [2.36, 2.36, 11.38], [-0.01, 2.36, 12.58], [-7.12, 10.66, 13.75], [2.35, 3.54, 13.76], [-0.0, 0.01, 13.81], [-0.02, 2.38, 15.02], [-8.29, 9.48, 16.29], [-5.8, 9.53, 15.98], [2.35, 2.35, 16.11], [0.06, 2.05, 17.38], [1.03, 4.73, 6.77], [3.69, 4.73, 6.76], [2.36, 7.1, 6.7], [-0.0, 7.1, 7.73], [2.36, 5.91, 9.03], [-2.37, 3.55, 9.03], [-0.0, 4.73, 9.1], [0.0, 7.09, 10.18], [1.18, 4.73, 11.38], [3.55, 4.73, 11.38], [2.36, 7.09, 11.38], [0.01, 7.11, 12.61], [2.33, 5.87, 13.64], [-2.36, 3.58, 13.73], [-0.01, 4.72, 13.74], [-0.15, 7.04, 15.03], [0.86, 4.64, 16.25], [3.5, 4.71, 16.16], [2.34, 6.86, 15.87], [-0.88, 6.83, 17.35], [-1.15, 8.92, 29.14], [0.06, 7.74, 28.89], [-2.03, 7.05, 28.25], [-4.24, 6.31, 28.01], [-3.1, 5.11, 27.52], [-0.5, 9.14, 26.88], [-2.69, 8.41, 26.44], [-1.52, 7.22, 25.96], [-3.68, 6.5, 25.52], [-0.16, 7.67, 25.01], [1.0, 6.48, 24.54], [-2.12, 8.59, 24.08], [-4.29, 7.87, 23.59], [-3.15, 6.68, 23.12], [0.37, 7.84, 22.64], [-1.79, 7.12, 22.18], [-0.62, 5.93, 21.7], [-3.77, 8.05, 21.2], [-0.23, 9.22, 20.79], [-4.78, 6.14, 20.27], [-1.22, 7.33, 19.9], [-3.42, 6.6, 19.34], [-2.18, 5.48, 18.81], [-4.37, 4.63, 18.54], [-6.82, 7.03, 29.14], [-5.61, 5.85, 28.89], [-2.98, 9.89, 28.25], [-5.18, 9.15, 28.01], [-4.05, 7.95, 27.52], [-6.17, 7.24, 26.88], [-3.63, 11.24, 26.44], [-2.46, 10.06, 25.96], [-4.62, 9.34, 25.52], [-1.1, 10.51, 25.01], [0.05, 9.32, 24.54], [-3.07, 11.43, 24.08], [-5.24, 10.71, 23.59], [-4.09, 9.51, 23.12], [-5.31, 5.96, 22.63], [-2.75, 9.96, 22.17], [-1.6, 8.78, 21.72], [-4.7, 10.87, 21.19], [-5.94, 7.32, 20.71], [-5.71, 8.95, 20.23], [-2.2, 10.11, 19.81], [-4.34, 9.38, 19.26], [-3.18, 8.19, 18.76], [-5.42, 7.5, 18.3], [-7.77, 9.86, 29.14], [-6.56, 8.69, 28.89], [-3.92, 12.72, 28.25], [-6.13, 11.99, 28.01], [-4.99, 10.79, 27.52], [-7.12, 10.08, 26.88], [-9.31, 9.35, 26.44], [-8.14, 8.17, 25.96], [-5.57, 12.17, 25.52], [-6.78, 8.62, 25.01], [-5.63, 7.43, 24.54], [-8.74, 9.54, 24.08], [3.29, 4.09, 23.58], [-5.03, 12.35, 23.11], [-6.25, 8.78, 22.62], [-3.69, 12.79, 22.16], [-2.54, 11.6, 21.68], [3.83, 4.27, 21.19], [-6.85, 10.16, 20.74], [-6.63, 11.83, 20.27], [-7.87, 8.26, 19.8], [-5.25, 12.3, 19.3], [-4.12, 11.03, 18.88], [-6.34, 10.38, 18.44], [0.75, 3.24, 29.14], [1.96, 2.07, 28.89], [-0.14, 1.37, 28.25], [2.39, 5.37, 28.01], [3.52, 4.17, 27.52], [1.4, 3.46, 26.88], [-0.8, 2.73, 26.44], [0.38, 1.54, 25.96], [2.94, 5.55, 25.52], [1.74, 2.0, 25.01], [-6.57, 10.26, 24.54], [-0.23, 2.92, 24.08], [2.34, 6.93, 23.6], [3.48, 5.73, 23.12], [-7.19, 11.63, 22.63], [0.11, 1.45, 22.19], [-8.21, 9.71, 21.71], [-1.83, 2.39, 21.21], [1.67, 3.58, 20.74], [1.93, 5.22, 20.22], [0.67, 1.65, 19.93], [3.36, 5.67, 19.16], [4.52, 4.57, 18.41], [2.27, 3.73, 18.45], [-0.2, 6.08, 29.14], [1.01, 4.91, 28.89], [-1.08, 4.21, 28.25], [-3.29, 3.47, 28.01], [-2.16, 2.28, 27.52], [0.45, 6.3, 26.88], [-1.74, 5.57, 26.44], [-0.57, 4.38, 25.96], [-2.73, 3.66, 25.52], [0.79, 4.84, 25.01], [1.94, 3.64, 24.54], [-1.18, 5.76, 24.08], [-3.34, 5.03, 23.59], [-2.19, 3.84, 23.12], [1.33, 5.02, 22.63], [-0.84, 4.3, 22.16], [0.32, 3.12, 21.71], [-2.79, 5.23, 21.2], [0.76, 6.39, 20.72], [0.96, 8.03, 20.31], [-0.25, 4.52, 19.78], [-2.4, 3.81, 19.31], [-1.24, 2.65, 18.93], [1.43, 6.63, 18.33]], "relaxed_positions_A": [[-3.7, 4.73, 6.77], [-1.04, 4.73, 6.76], [-2.37, 7.1, 6.7], [-4.73, 7.1, 7.73], [-2.37, 5.91, 9.03], [-2.37, 8.28, 9.03], [-0.0, 9.46, 9.1], [-4.73, 7.09, 10.18], [-3.55, 4.73, 11.38], [-1.18, 4.73, 11.38], [-2.36, 7.09, 11.38], [-4.73, 7.13, 12.59], [-2.38, 6.02, 13.89], [-2.34, 8.39, 13.44], [-4.72, 4.79, 13.73], [-4.72, 7.14, 15.22], [-3.64, 4.33, 15.98], [-1.54, 4.21, 17.21], [-2.37, 8.0, 15.71], [-3.25, 6.47, 17.18], [-3.7, 9.46, 6.77], [-1.04, 9.46, 6.76], [-2.37, 11.83, 6.7], [-4.73, 11.83, 7.73], [-2.37, 10.64, 9.03], [-7.1, 8.28, 9.03], [-4.73, 9.46, 9.1], [-4.73, 11.82, 10.18], [-3.55, 9.46, 11.38], [-1.18, 9.46, 11.38], [-2.36, 11.82, 11.38], [-4.73, 11.85, 12.57], [-2.37, 10.7, 13.81], [-7.08, 8.26, 13.72], [-4.74, 9.48, 13.69], [-4.74, 11.83, 14.92], [-3.67, 9.68, 17.15], [-1.03, 9.88, 16.32], [-7.16, 7.21, 16.11], [-4.76, 12.16, 17.23], [-8.43, 9.46, 6.77], [-5.77, 9.46, 6.76], [2.36, 2.37, 6.7], [-0.0, 2.37, 7.73], [-7.1, 10.64, 9.03], [2.36, 3.55, 9.03], [4.73, 4.73, 9.1], [0.0, 2.37, 10.18], [-8.28, 9.46, 11.38], [-5.91, 9.46, 11.38], [2.36, 2.36, 11.38], [-0.02, 2.35, 12.59], [-7.12, 10.67, 13.76], [2.38, 3.53, 13.76], [-0.0, 0.02, 13.81], [0.04, 2.38, 15.01], [-8.24, 9.48, 16.27], [-5.78, 9.54, 16.0], [2.37, 2.36, 16.12], [0.1, 2.07, 17.41], [1.03, 4.73, 6.77], [3.69, 4.73, 6.76], [2.36, 7.1, 6.7], [-0.0, 7.1, 7.73], [2.36, 5.91, 9.03], [-2.37, 3.55, 9.03], [-0.0, 4.73, 9.1], [0.0, 7.09, 10.18], [1.18, 4.73, 11.38], [3.55, 4.73, 11.38], [2.36, 7.09, 11.38], [0.0, 7.1, 12.62], [2.34, 5.89, 13.66], [-2.37, 3.57, 13.73], [-0.0, 4.71, 13.75], [-0.09, 7.03, 15.06], [0.88, 4.66, 16.27], [3.52, 4.71, 16.18], [2.41, 6.9, 15.9], [-0.88, 6.85, 17.38], [-1.18, 8.89, 29.24], [0.03, 7.72, 28.99], [-2.06, 7.02, 28.35], [-4.27, 6.29, 28.11], [-3.13, 5.09, 27.61], [-0.53, 9.11, 26.98], [-2.72, 8.38, 26.53], [-1.55, 7.19, 26.06], [-3.71, 6.47, 25.61], [-0.19, 7.65, 25.1], [0.96, 6.46, 24.63], [-2.15, 8.57, 24.17], [-4.31, 7.85, 23.68], [-3.15, 6.66, 23.21], [0.37, 7.83, 22.73], [-1.79, 7.11, 22.27], [-0.62, 5.92, 21.76], [-3.76, 8.03, 21.27], [-0.22, 9.21, 20.84], [-4.77, 6.12, 20.31], [-1.21, 7.3, 19.97], [-3.41, 6.59, 19.38], [-2.16, 5.47, 18.87], [-4.35, 4.62, 18.57], [-6.85, 7.0, 29.24], [-5.64, 5.83, 28.99], [-3.01, 9.86, 28.35], [-5.21, 9.13, 28.11], [-4.08, 7.93, 27.61], [-6.2, 7.22, 26.98], [-3.67, 11.22, 26.53], [-2.49, 10.03, 26.06], [-4.66, 9.31, 25.61], [-1.13, 10.49, 25.1], [0.02, 9.29, 24.63], [-3.1, 11.41, 24.17], [-5.25, 10.69, 23.68], [-4.1, 9.5, 23.2], [-5.31, 5.94, 22.71], [-2.75, 9.95, 22.25], [-1.59, 8.76, 21.78], [-4.7, 10.86, 21.27], [-5.93, 7.31, 20.76], [-5.7, 8.94, 20.28], [-2.19, 10.09, 19.88], [-4.33, 9.37, 19.3], [-3.14, 8.19, 18.82], [-5.41, 7.5, 18.3], [-7.8, 9.84, 29.24], [-6.59, 8.67, 28.99], [-3.95, 12.7, 28.35], [-6.16, 11.96, 28.11], [-5.03, 10.77, 27.61], [-7.15, 10.06, 26.98], [-9.34, 9.33, 26.53], [-8.17, 8.14, 26.06], [-5.6, 12.15, 25.61], [-6.81, 8.59, 25.1], [-5.66, 7.4, 24.63], [-8.78, 9.52, 24.17], [3.26, 4.07, 23.66], [-5.04, 12.33, 23.19], [-6.26, 8.77, 22.73], [-3.68, 12.77, 22.25], [-2.54, 11.58, 21.75], [3.83, 4.26, 21.28], [-6.84, 10.14, 20.8], [-6.62, 11.81, 20.32], [-7.86, 8.24, 19.91], [-5.22, 12.29, 19.34], [-4.09, 11.02, 18.91], [-6.32, 10.36, 18.47], [0.71, 3.22, 29.24], [1.92, 2.04, 28.99], [-0.17, 1.35, 28.35], [2.35, 5.34, 28.11], [3.49, 4.14, 27.61], [1.37, 3.43, 26.98], [-0.83, 2.7, 26.53], [0.34, 1.52, 26.06], [2.91, 5.53, 25.61], [1.7, 1.97, 25.1], [-6.6, 10.24, 24.63], [-0.26, 2.89, 24.17], [2.32, 6.91, 23.69], [3.47, 5.72, 23.2], [-7.2, 11.61, 22.71], [0.11, 1.44, 22.26], [-8.2, 9.69, 21.76], [-1.83, 2.37, 21.29], [1.69, 3.56, 20.79], [1.94, 5.21, 20.26], [0.68, 1.64, 19.99], [3.39, 5.66, 19.21], [4.57, 4.56, 18.44], [2.3, 3.72, 18.49], [-0.23, 6.05, 29.24], [0.98, 4.88, 28.99], [-1.12, 4.19, 28.35], [-3.32, 3.45, 28.11], [-2.19, 2.25, 27.61], [0.42, 6.27, 26.98], [-1.77, 5.54, 26.53], [-0.6, 4.36, 26.06], [-2.76, 3.64, 25.61], [0.76, 4.81, 25.1], [1.91, 3.62, 24.63], [-1.21, 5.73, 24.17], [-3.36, 5.02, 23.68], [-2.2, 3.82, 23.2], [1.32, 5.01, 22.72], [-0.83, 4.29, 22.24], [0.32, 3.11, 21.77], [-2.79, 5.21, 21.29], [0.77, 6.38, 20.78], [0.97, 8.02, 20.36], [-0.23, 4.51, 19.85], [-2.38, 3.8, 19.35], [-1.21, 2.64, 18.97], [1.47, 6.61, 18.35]], "largest_force_eV_per_A": 0.056}, "notes_on_the_results": {"warnings": ["The joined cell has rearranged, moving an atom of V in V₃Ge by 1.6 Å, and another search could end elsewhere."]}, "run_times": ["structure search with the learned potential PET-MAD and D3 (200 atoms): 552 s on 16 vCPUs (AMD EPYC).", "r²SCAN+rVV10 relaxation of a slab in our DFT code, 8 runs (80 to 200 atoms): 160 to 1,549 s each on 16 vCPUs (AMD EPYC, Intel Xeon).", "r²SCAN+rVV10 single point of a slab in our DFT code, 3 runs (200 atoms): 297 to 418 s each on 60 vCPUs (AMD EPYC, Intel Xeon).", "r²SCAN+rVV10 single point of a slab in our DFT code, 4 runs (80 to 120 atoms): 88 to 267 s each on 16 vCPUs (Intel Xeon)."]}